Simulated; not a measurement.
{"formula": "Bi2(SeO3)3", "space_group": "P2_1/c", "property": "surface energy and band edges", "of": {"face": "(1 0 -1)", "termination": "O, with O at 0.26 Å and 2 Se at 0.66 Å beneath it as cut"}, "method": {"name": "r²SCAN on a slab, with HSE06 for the band edges that are marked so", "program": "dft", "known_error": "In our tests on ten faces, ionisation energies were on average 0.4 eV off in HSE06 and 0.8 in r²SCAN, and up to 1.1 and 1.7 too low (MgO), and seven faces' affinities 0.3 and 0.4 eV off on average, and up to 0.9 and 1.2; the surface energy is untested."}, "notes": ["The band edges are the crystal's own, and leave out the face's states in the gap.", "The cut parts a slightly buckled plane of atoms, and a face that ends in the whole plane can have very different values.", "The cut breaks 5.6 Bi–O (2.35 to 2.47 Å) bonds per nm², for the two new faces together.", "The slab is bare and stoichiometric. A learned potential (PET-OMat) chose its cut and starting positions, from which r²SCAN relaxed it, with its middle held. A reconstruction may have been missed.", "The remaining notes are on the crystal's structure and ground state.", "With spin–orbit coupling a gap in r²SCAN is usually too narrow, so it needn't be nearer the real one than the gap without."], "caution": "The crystal's structure or ground state is in some doubt; see the notes after the results.", "structure": {"cell": {"a": 13.543, "b": 4.735, "c": 15.402, "beta": 117.67}, "sites": [["Bi", "4e", 0.1534, 0.1377, 0.3439], ["Bi", "4e", 0.3313, 0.1332, 0.6887], ["Se", "4e", 0.0682, 0.7165, 0.1234], ["Se", "4e", 0.3293, 0.6224, 0.5185], ["Se", "4e", 0.4286, 0.5934, 0.8673], ["O", "4e", 0.0452, 0.6505, 0.7181], ["O", "4e", 0.057, 0.0506, 0.4326], ["O", "4e", 0.1567, 0.0551, 0.6827], ["O", "4e", 0.2131, 0.7039, 0.4109], ["O", "4e", 0.288, 0.6789, 0.6061], ["O", "4e", 0.2976, 0.0359, 0.293], ["O", "4e", 0.3179, 0.2377, 0.0102], ["O", "4e", 0.4127, 0.5573, 0.3395], ["O", "4e", 0.4892, 0.0337, 0.3003]], "relaxed_in": "r²SCAN", "starting_structure": "a measured one from the Crystallography Open Database", "slab": {"atoms": 112, "thickness_A": 24.5, "surface_cell": {"a": 4.74, "b": 15.06, "gamma": 90.0}}}, "values": {"surface_energy_J_per_m2": 0.25, "ionisation_energy_eV": 6.76, "electron_affinity_eV": 2.77, "ionisation_energy_hse06_eV": 7.27, "electron_affinity_hse06_eV": 2.49, "gap_at_face_eV": 3.74, "filled_surface_states_above_valence_top_eV": 0.1, "empty_surface_states_below_conduction_bottom_eV": 0.15, "tensile_surface_stress_averaged_over_directions_N_per_m": 0.3, "outer_atoms_move_out_from_slab_middle_A": {"O": 0.0}}, "ground_state": {"method": "r²SCAN", "program": "dft", "energy_above_hull_meV_per_atom": 0, "magnetic_order": "none"}, "notes_on_the_results": {"notes": ["The values leave out spin–orbit coupling, which takes the crystal's gap from 3.98 to 3.26 eV, and can move both band edges.", "The remaining notes are on the crystal's structure and ground state.", "The ground state's band edges weren't searched for again with spin–orbit coupling, so its gap with that may be too wide.", "Without spin–orbit coupling, a wide gap in r²SCAN of an oxide of Bi is typically within about 10% of the measured edge of absorption."]}, "run_times": {"this_property": ["The learned potential PET-OMat, first guess at the structure, which DFT may not use (56 atoms): 11 s on 4 vCPUs (AMD EPYC).", "The learned potential PET-OMat, screening and relaxations of candidate slabs, 4 runs: from 3.0 min (at most 128 atoms, 1 face) to 12 min (at most 200 atoms, 6 faces) on 16 vCPUs (Intel Xeon), summing to 25 min.", "r²SCAN relaxation in a fixed cell, 6 runs (8 k-points, cell with vacuum): from 48 s (56 atoms, 7 steps) to 3.6 min (112 atoms, 8 steps) on 16 vCPUs (AMD EPYC), summing to 11 min.", "r²SCAN single point, 10 runs: from 12 s (56 atoms, 3 k-points, cell with vacuum) to 74 s (112 atoms, 10 k-points, cell with vacuum) on 16 vCPUs (AMD EPYC), summing to 6.0 min.", "r²SCAN single point (56 atoms, 3 k-points, cell with vacuum): 22 s on 4 vCPUs (AMD EPYC).", "r²SCAN single point with band energies, 5 runs: from 12 s (56 atoms, 8 k-points, bands at 1 k-point) to 2.2 min (112 atoms, 10 k-points, bands at 22 k-points, cell with vacuum) on 16 vCPUs (AMD EPYC), summing to 6.7 min.", "HSE06 single point with band energies (56 atoms, 8 k-points, bands at 5 k-points): 68 s on 32 vCPUs (AMD EPYC).", "HSE06 single point, 2 runs (56 atoms, 3 k-points, cell with vacuum): 9.8 to 18 min each on 16 vCPUs (AMD EPYC).", "Together these used 21 vCPU-hours.", "These runs were for 3 cuts of its faces together."]}}